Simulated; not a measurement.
{"series": "Reduction of W(VI) with n × fluoride, at a net charge of −1, to W(V), with no proton", "what_changes": "the number of ligands, n", "about": "These values are gathered from the members' own records, and the series may have further members that aren't given here. A pair of members is compared in the methods that have both. The methods disagree on it if two put it in opposite orders, each by more than any stated margin, and it's otherwise too close to tell if one is within that margin. Signs are counted likewise. A percentage is null where the mean size is within the margin. Agreement between methods doesn't show that they're right.", "quantities": [{"quantity": "standard potential against the hydrogen electrode, in V, with 12 outer waters", "methods_and_checks": ["Single points in def2-TZVPD and SMD water, with any CCSD(T) in a local approximation (DLPNO) and near its basis limit, on B3LYP-D4's structures and vibrations of the lowest forms that a learned potential proposed, at 25 °C. Any CCSD(T) has ωB97M-V's outer waters. All methods share their arrangements, which scatter by about 6 kJ/mol a solute, so small differences between members may be chance. Against 76 potentials that were measured, or follow from measured constants, ωB97M-V's values with 12 outer waters were 0.20 V off on average (34% of their mean size), with a mean error of +0.12. The other methods' average misses were: PBE0-D3(BJ) 0.19, r²SCAN-D4 0.31, CCSD(T) 0.08 (on 12). Between like-charged cases that differ only in the ion or the ligand, the 104 changes were off by 35% of their measured mean size, and 96% of the 83 of 0.2 V or more had the right sign. Within one oxidation state, the 46 changes were off by 14% of their measured mean size, and 100% of the 35 of 0.2 V or more had the right sign. The check of ωB97M-V, whose marks were 0.3 V, 50% and 85%, was passed."], "members": [{"member": "n = 1", "note": "[WO₂F(OH)₂(H₂O)]⁻ + e⁻ ⇌ [WOF(OH)₄]²⁻.", "ωB97M-V": -0.97, "PBE0-D3(BJ)": -1.08, "r²SCAN-D4": -1.36}, {"member": "n = 2", "note": "[WO₂F₂(OH)(H₂O)]⁻ + e⁻ ⇌ [WOF₂(OH)₃]²⁻.", "ωB97M-V": -0.7, "PBE0-D3(BJ)": -0.79, "r²SCAN-D4": -1.04}, {"member": "n = 3", "note": "[WO₂F₃(H₂O)]⁻ + e⁻ ⇌ [WOF₃(OH)₂]²⁻.", "ωB97M-V": -0.93, "PBE0-D3(BJ)": -0.97, "r²SCAN-D4": -1.3}, {"member": "n = 4", "note": "[WOF₄(OH)]⁻ + e⁻ ⇌ [WOF₄(OH)]²⁻.", "ωB97M-V": -0.15, "PBE0-D3(BJ)": -0.29, "r²SCAN-D4": -0.54}, {"member": "n = 5", "note": "[WOF₅]⁻ + e⁻ ⇌ [WOF₅]²⁻.", "ωB97M-V": -0.05, "PBE0-D3(BJ)": -0.15, "r²SCAN-D4": -0.45}], "agreement": {"margin": 0.05, "all methods": {"on_each_member's_sign": {"agree": 4, "disagree": 0, "too_close_to_tell": 1}, "on_each_pair's_order": {"agree": 9, "disagree": 0, "too_close_to_tell": 1}}, "PBE0-D3(BJ) against ωB97M-V": {"on_each_member's_sign": {"agree": 4, "disagree": 0, "too_close_to_tell": 1}, "on_each_pair's_order": {"agree": 9, "disagree": 0, "too_close_to_tell": 1}, "mean_difference": -0.096, "mean_absolute_difference_as_percent_of_the_mean_size": 17.1, "mean_absolute_difference_in_changes_between_members_as_percent_of_their_mean_size": 8.4}, "r²SCAN-D4 against ωB97M-V": {"on_each_member's_sign": {"agree": 4, "disagree": 0, "too_close_to_tell": 1}, "on_each_pair's_order": {"agree": 9, "disagree": 0, "too_close_to_tell": 1}, "mean_difference": -0.378, "mean_absolute_difference_as_percent_of_the_mean_size": 67.5, "mean_absolute_difference_in_changes_between_members_as_percent_of_their_mean_size": 5.3}}}, {"quantity": "standard potential against the hydrogen electrode, in V, with no outer waters", "methods_and_checks": ["Single points in def2-TZVPD and SMD water, with any CCSD(T) in a local approximation (DLPNO) and near its basis limit, on B3LYP-D4's structures and vibrations of the lowest forms that a learned potential proposed, at 25 °C. Each species' form was chosen by ωB97M-V, allowing for outer waters, and so needn't be its lowest without them, or in another method. Against 76 potentials that were measured, or follow from measured constants, ωB97M-V's values with no outer waters were 0.47 V off on average (83% of their mean size), with a mean error of +0.43. The other methods' average misses were: PBE0-D3(BJ) 0.36, r²SCAN-D4 0.27, LC-ωPBE-D3(BJ) 0.44, CCSD(T) 0.29 (on 12). Between like-charged cases that differ only in the ion or the ligand, the 104 changes were off by 29% of their measured mean size, and 99% of the 83 of 0.2 V or more had the right sign. Within one oxidation state, the 46 changes were off by 18% of their measured mean size, and 100% of the 35 of 0.2 V or more had the right sign. The check of ωB97M-V, whose marks were 0.3 V, 50% and 85%, was missed."], "members": [{"member": "n = 1", "note": "[WO₂F(OH)₂(H₂O)]⁻ + e⁻ ⇌ [WOF(OH)₄]²⁻.", "ωB97M-V": -1.15, "PBE0-D3(BJ)": -1.44, "r²SCAN-D4": -1.66, "LC-ωPBE-D3(BJ)": -1.23}, {"member": "n = 2", "note": "[WO₂F₂(OH)(H₂O)]⁻ + e⁻ ⇌ [WOF₂(OH)₃]²⁻.", "ωB97M-V": -1.01, "PBE0-D3(BJ)": -1.29, "r²SCAN-D4": -1.52, "LC-ωPBE-D3(BJ)": -1.08}, {"member": "n = 3", "note": "[WO₂F₃(H₂O)]⁻ + e⁻ ⇌ [WOF₃(OH)₂]²⁻.", "ωB97M-V": -0.85, "PBE0-D3(BJ)": -1.11, "r²SCAN-D4": -1.36, "LC-ωPBE-D3(BJ)": -0.92}, {"member": "n = 4", "note": "[WOF₄(OH)]⁻ + e⁻ ⇌ [WOF₄(OH)]²⁻.", "ωB97M-V": -0.49, "PBE0-D3(BJ)": -0.77, "r²SCAN-D4": -1.05, "LC-ωPBE-D3(BJ)": -0.58}, {"member": "n = 5", "note": "[WOF₅]⁻ + e⁻ ⇌ [WOF₅]²⁻.", "ωB97M-V": -0.21, "PBE0-D3(BJ)": -0.5, "r²SCAN-D4": -0.8, "LC-ωPBE-D3(BJ)": -0.32}], "agreement": {"margin": 0.05, "all methods": {"on_each_member's_sign": {"agree": 5, "disagree": 0}, "on_each_pair's_order": {"agree": 10, "disagree": 0}}, "PBE0-D3(BJ) against ωB97M-V": {"on_each_member's_sign": {"agree": 5, "disagree": 0}, "on_each_pair's_order": {"agree": 10, "disagree": 0}, "mean_difference": -0.28, "mean_absolute_difference_as_percent_of_the_mean_size": 37.7, "mean_absolute_difference_in_changes_between_members_as_percent_of_their_mean_size": 2.9}, "r²SCAN-D4 against ωB97M-V": {"on_each_member's_sign": {"agree": 5, "disagree": 0}, "on_each_pair's_order": {"agree": 10, "disagree": 0}, "mean_difference": -0.536, "mean_absolute_difference_as_percent_of_the_mean_size": 72.2, "mean_absolute_difference_in_changes_between_members_as_percent_of_their_mean_size": 8.8}, "LC-ωPBE-D3(BJ) against ωB97M-V": {"on_each_member's_sign": {"agree": 5, "disagree": 0}, "on_each_pair's_order": {"agree": 10, "disagree": 0}, "mean_difference": -0.084, "mean_absolute_difference_as_percent_of_the_mean_size": 11.3, "mean_absolute_difference_in_changes_between_members_as_percent_of_their_mean_size": 4.2}}}]}